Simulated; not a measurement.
{"fragment": "BNB", "formula": "B2N", "face": "Ru(10-15)", "about": "Part of a survey of atoms and small clusters of C, B, Si and P, some with N or O, which a precursor or co-reactant might leave in the thermal atomic layer deposition of Ru on itself. The slab was cut from the crystal at rev-vdW-DF2's lattice (a = 2.711, c = 4.276 Å), and is 7.2 Å thick, with its lowest 50% of atoms held. It has narrow (0001) terraces, between steps of both close-packed sorts. In rev-vdW-DF2's tests of this slab with Cl, CO and an adatom, a finer k-mesh than the energies' moved an energy of adsorption by up to 0.01 eV (0.6%), a wider cell (where the site was the same) by 0.01 eV (0.6%), and more held layers by 0.13 eV (7.0%), where the percentages are of those energies' mean size.", "method": "Plane-wave PAW DFT. rev-vdW-DF2 made the structures and vibrations, from starts that learned potentials proposed, and r²SCAN+rVV10, optB88-vdW and RPBE are single points on those structures. optB88-vdW is close kin to rev-vdW-DF2, so their agreement shows little, and RPBE has no dispersion, so it binds large fragments too weakly. A star marks what is adsorbed. Each fragment is alone in its cell on a clean face, where a film that grows is crowded and rough. Energies are electronic, with no zero-point energy unless they say so. The slab is Ru80, with its lowest 40 atoms held, in a cell of 1.35 nm² by 20 Å, with a dipole correction. Its k-mesh is 2×2 shifted for structures and 3×3 for energies, which are extrapolated from a Gaussian smearing of 0.2 eV. Each energy had a search for lower electronic states. rev-vdW-DF2's also tested for a magnet, and the other methods have spin only where it found one. Free molecules and solids were relaxed in rev-vdW-DF2 too, in cells and meshes of their own, and each method has one cutoff for them and the slab. Atoms count as bonded within 1.22 times the sum of their covalent radii plus 0.1 Å, and hollows of different stacking aren't told apart. Wavenumbers are with the slab held still, so by the reduced mass the stretch of a bond to one of its atoms is too low, by up to about half where that atom is much the lighter.", "search": "The learned potential PET-MAD relaxed 112 starts, which were made by docking it at random sites. It then tried 64 changes to the lowest. Another learned potential relaxed 144 more starts. DFT relaxed 2 of the proposed structures.", "known_errors": ["Against 9 binding energies of H, O and small molecules on Ru, Rh and Ir, derived from measurements, the mean absolute error was 0.33 eV (29% of the mean size) in rev-vdW-DF2, 0.49 (43%) in r²SCAN+rVV10, 0.33 (29%) in optB88-vdW and 0.29 (25%) in RPBE. In rev-vdW-DF2, all of them were too strong. RPBE's error is mostly that of NH₃ and two alkanes, which it binds too weakly or not at all. In rev-vdW-DF2, 7 differences between them of over 0.2 eV (0.61 on average) were 25% off, and 100% had the right sign. So rev-vdW-DF2 missed our pass mark (0.2 eV and 25%, with differences under 50% off and 85% right in sign). Trends between faces are barely tested. No measured case had a halogen, a precursor or a large ligand, or was on Mo or a compound.", "No measured case had B, Si, P, a bare cluster or a C–C scission, and the error in an energy of formation grows with each atom.", "A random 75 early fragments were searched again, about three times as hard and from another seed. In rev-vdW-DF2 that found a state over 0.1 eV lower (3% of a mean formation energy) in 6 of them, by at most 0.8 eV. The larger ones among them had had about 50 to 65 starts on PET-MAD, where later ones have 112."], "first_starts_that_became_something_else_on_PET-MAD": {"cyclo[BBN]*": 38}, "formation_energy_eV": {"reaction": "2 BH3(g) + NH3(g) → BNB* + 4.5 H2(g)", "rev-vdW-DF2": -4.0, "r²SCAN+rVV10": -4.14, "optB88-vdW": -3.62, "RPBE": -2.99, "range": "1.15 eV, 31% of their mean size (0.52 eV without RPBE)", "signs": "agree"}, "in_rev-vdW-DF2": {"bonded": "B to 4 Ru (×2); N to 2 Ru", "bonds_to_the_slab_Å": {"B1–Ru(s)": [2.22, 2.22, 2.27, 2.31], "N2–Ru(s)": [2.16, 2.21], "B3–Ru(s)": [2.22, 2.22, 2.27, 2.32]}, "own_bonds_Å": {"B1–N2": 1.44, "N2–B3": 1.44}, "bader_charge_e": -0.53, "bader_charges_e": {"B1": 0.68, "N2": -1.88, "B3": 0.68}, "work_function_eV": {"clean": 4.87, "with_it": 4.94}, "d_band_centre_of_the_bonded_atoms_when_clean_eV": -1.42, "largest_move_of_a_slab_atom_Å": 0.09, "wavenumbers_cm-1": "299 305 325 362 384 410 459 931 1158", "poses_and_their_eV_above_it_on_the_structures_mesh": [["B to 4 Ru (×2); N to 2 Ru", 0.0], ["B to 4 Ru; N to 2 Ru; B to 3 Ru", 0.15]], "structure_Å": "B1 0.00 0.00 0.23; N2 -0.01 -1.36 0.68; B3 0.29 -2.69 0.23; Ru(s) -0.38 -1.40 -1.50; Ru(s) -0.69 1.29 -1.43; Ru(s) 1.97 -1.15 -0.15; Ru(s) 1.57 1.53 -0.12; Ru(s) -0.11 -4.10 -1.43; Ru(s) 2.16 -3.85 -0.12"}, "run_times": ["a search for a fragment's poses with the learned potential PET-MAD (83 atoms): 688 s on 16 vCPUs (Intel Xeon).", "relaxations with a learned potential, and not DFT (83 atoms): 20 s on one shared H100.", "rev-vdW-DF2 relaxation of a slab, 3 runs (80 to 83 atoms): 45 to 209 s each on 16 vCPUs (AMD EPYC, Intel Xeon).", "rev-vdW-DF2 single point on a slab, with a search for lower electronic states, 3 runs (80 to 83 atoms): 34 to 968 s each on 16 vCPUs (AMD EPYC, Intel Xeon).", "r²SCAN+rVV10 single point on a slab, with a search for lower electronic states, 2 runs (80 to 83 atoms): 133 to 800 s each on 16 vCPUs (AMD EPYC, Intel Xeon).", "optB88-vdW single point on a slab, with a search for lower electronic states, 2 runs (80 to 83 atoms): 45 to 71 s each on 16 vCPUs (AMD EPYC).", "RPBE single point on a slab, with a search for lower electronic states, 2 runs (80 to 83 atoms): 31 to 115 s each on 16 vCPUs (AMD EPYC, Intel Xeon).", "rev-vdW-DF2 force constants of an adsorbate by finite differences in the DFT code (83 atoms): 1,236 s on 16 vCPUs (Intel Xeon)."]}